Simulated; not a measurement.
{"formula": "BiCuO2", "space_group": "C2/m", "property": "quasiparticle band gap", "method": {"name": "G₀W₀ from r²SCAN with the DFT code's correction for the incomplete basis, without phonons or spin–orbit coupling, but for the values that name the coupling", "program": "The DFT code, with the basis correction from", "known_error": "In our tests on 40 compounds of Cu, G₀W₀ from r²SCAN with the basis correction and the self-energy's diagonal alone missed 26 measured band gaps by 0.3 eV on average (by 14% in the median) and by 0.8 at worst, and was too wide in 6 and too narrow in 20. It lay from 0.19 eV below to 0.78 eV above the 14 measured optical gaps, which excitons can lower, and differed from them by 7% in the median. Spin–orbit coupling was included in those tests."}, "notes": ["For the gap with spin–orbit coupling, each band edge is moved as the coupling moves it in r²SCAN.", "Excitons absorb light below this gap: by some tens of meV in a covalent semiconductor, by up to several tenths of an eV in an oxide, and by 1 to 4 eV where molecular ions or separate groups, such as NO₂⁻ or VO₄³⁻, hold them.", "Coordinates of k are in the reciprocal axes of the conventional cell.", "The remaining notes are on the crystal's structure and ground state.", "r²SCAN binds monovalent Cu in oxides too weakly against divalent Cu and the metal, by about 0.1 eV for each Cu atom in our test against measurement. So it makes Cu₂O unstable against CuO and Cu, though the real one is stable."], "caution": "Some of these results are doubtful; see the notes after them.", "structure": {"cell": {"a": 11.408, "b": 3.594, "c": 6.799, "beta": 99.35}, "sites": [["Bi", "4i", 0.2442, 0, 0.7363], ["Cu", "2a", 0, 0, 0], ["Cu", "2d", 0, 0.5, 0.5], ["O", "4i", 0.1515, 0, 0.1294], ["O", "4i", 0.3415, 0, 0.4897]], "relaxed_in": "r²SCAN", "starting_structure": "a calculated one from the Alexandria database"}, "values": {"band_gap_eV": 2.09, "gap_type": "indirect", "valence_top_at": "zone-boundary point k = (0.5, 0.5, −0.5)", "conduction_bottom_at": "Γ", "least_direct_gap_eV": 2.51, "least_direct_gap_at": "Γ", "numerical_error_eV": 0.26, "quasiparticle_weight_at_valence_top": 0.68, "quasiparticle_weight_at_conduction_bottom": 0.81, "gap_between_the_same_states_in_r²SCAN_eV": 1.17, "gap_between_the_same_states_with_bare_exchange_eV": 10.3, "band_gap_with_spin_orbit_eV": 1.92, "least_direct_gap_with_spin_orbit_eV": 2.32}, "ground_state": {"method": "r²SCAN", "program": "dft", "energy_above_hull_meV_per_atom": 100, "band_gap_eV": 1.16, "band_gap_with_spin_orbit_eV": 0.97, "magnetic_order": "none"}, "notes_on_the_results": {"notes": ["In r²SCAN the valence-band top is at a point near k = (1, 0.44, 0), where G₀W₀'s band is too near its own top to tell which is higher.", "On 96 k-points, with the screening and the empty bands cut off at 100 eV, G₀W₀'s gap is an unconverged 1.46 eV between the final edge states. Extrapolating the mesh, from 48 and 96 points, changes that by 0.00 eV. The DFT code's own correction for the incomplete basis, taken from two further runs on that finer mesh, one without it and one with it and with the program's own choice of bands and screening cutoff, changes it by +0.64 eV. The numerical error is about ±0.26 eV, mostly from the basis. The basis's share of that error isn't measured for this crystal, but is taken as 40% of the correction, and at least 0.25 eV.", "The compact d levels of Cu converge very slowly with the basis in GW, so where they form a band edge, the gap rests on the DFT code's correction for that basis, and may be off by a few tenths of an eV.", "As is usual, this G₀W₀ takes only the self-energy's diagonal, and linearises the quasiparticle equation. The weights Z are from the runs without the basis correction.", "The DFT code gives the quasiparticle levels and their correction for the basis, and our own scripts extrapolate them in k-points and interpolate them onto a denser mesh of k-points.", "The remaining notes are on the crystal's structure and ground state.", "Another structure of this formula, one from the Materials Project in space group P2_1/m, lies 51 meV per atom below the crystal."]}, "run_times": {"this_property": ["G₀W₀@r²SCAN quasiparticle energies with their ground state (8 atoms, 48 k-points, 358 bands, 100 eV screening cutoff): 33 s on 4 vCPUs (AMD EPYC).", "G₀W₀@r²SCAN quasiparticle energies with their ground state (8 atoms, 96 k-points, 358 bands, 100 eV screening cutoff): 38 s on 16 vCPUs (AMD EPYC).", "r²SCAN single point with band energies, 2 runs (8 atoms, 80 k-points): 5 s (bands at 31 k-points) and 5 s (bands at 1 k-point) on 4 vCPUs (AMD EPYC).", "G₀W₀@r²SCAN quasiparticle energies without the basis correction, with their ground state (8 atoms, 96 k-points, 358 bands, 100 eV screening cutoff): 75 s on 4 vCPUs (Intel Xeon).", "G₀W₀@r²SCAN quasiparticle energies with the basis correction, with their ground state (8 atoms, 96 k-points, 237 bands, 100 eV screening cutoff): 87 s on 4 vCPUs (Intel Xeon).", "r²SCAN+SOC single point with band energies (8 atoms, 80 k-points, with a search for the band edges over many further k-points): 10 s on 16 vCPUs (AMD EPYC).", "Together these used 26 vCPU-minutes."]}}